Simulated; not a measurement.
{"formula": "Eu5Cd2Sb5F", "space_group": "Cmcm", "property": "Mössbauer parameters", "of": {"nucleus": "121Sb"}, "method": {"name": "r²SCAN+rVV10", "program": "dft", "known_error": "In our tests its isomer shifts missed 16 measured ones by 0.5 mm/s on average, and its quadrupole couplings missed 83 measured ones of various elements, three of them Sb's, by 10% in the median."}, "notes": ["The parameters are for atoms at rest. Velocities are for the γ ray of 37.13 keV. The coupling is eQVzz, for the ground level's tabulated quadrupole moment Q of −543 mb (Stone, IAEA, INDC(NDS)-0833, 2021). A site's number counts its element's sites in the structure's order.", "The hyperfine field rests on the calculated magnetic order, leaves out its orbital and dipolar parts, and isn't given as a value. At Sb in Pd₂MnSb it was 15% too large (Phys. Rev. C 13, OSTI 7362589).", "The isomer shift is against InSb, from the density at the nucleus by a straight line that is fitted to the measured shifts of 16 sites. In our tests that line put InSb itself at +0.47 mm/s, and not at zero. How well it ranks similar crystals hasn't been tested.", "Spin–orbit coupling is left out, which can move the gradients at and beside Eu and Sb. In our tests it moved some heavy elements' by next to nothing, and Bi's in Bi₂Se₃ by over half.", "The gradients are those of the magnetic state, whose order, uneven filling of the orbitals or slight distortion can give a site a gradient or an asymmetry that the structure's symmetry forbids.", "Where the asymmetry is near 1, the signs and Vzz's axis say little.", "The remaining notes are on the crystal's structure and ground state.", "r²SCAN puts Eu's filled 4f levels too high, which narrows the gap of a compound of divalent Eu or closes it, and its volume can be 5% too small."], "caution": "The crystal's structure or ground state is in some doubt; see the notes after the results.", "structure": {"cell": {"a": 4.655, "b": 21.529, "c": 14.592}, "sites": [["Eu", "4a", 0, 0, 0], ["Eu", "4c", 0, 0.0937, 0.25], ["Eu", "4c", 0, 0.9004, 0.25], ["Eu", "8f", 0, 0.2697, 0.1206], ["Cd", "8f", 0, 0.3696, 0.5836], ["Sb", "4c", 0, 0.7064, 0.25], ["Sb", "8f", 0, 0.1509, 0.5237], ["Sb", "8f", 0, 0.4978, 0.6499], ["F", "4c", 0, 0.3447, 0.25]], "relaxed_in": "r²SCAN+rVV10", "starting_structure": "a measured one from the Crystallography Open Database"}, "values": {"sites": {"Sb1": {"isomer_shift_mm_per_s": 1.24, "quadrupole_coupling_mm_per_s": 6.54, "Vzz_1e21_V_per_m2": -14.9, "asymmetry": 0.83, "Vzz_axis": "along a", "contact_hyperfine_field_T": null}, "Sb2": {"isomer_shift_mm_per_s": 1.19, "quadrupole_coupling_mm_per_s": 8.71, "Vzz_1e21_V_per_m2": -19.9, "asymmetry": 0.09, "Vzz_axis": "at 88° to its shortest bond (to Cd)", "contact_hyperfine_field_T": null}, "Sb3": {"isomer_shift_mm_per_s": 0.27, "quadrupole_coupling_mm_per_s": -13.34, "Vzz_1e21_V_per_m2": 30.4, "asymmetry": 0.73, "Vzz_axis": "towards a neighbouring Sb", "contact_hyperfine_field_T": null}}, "mean_isomer_shift_mm_per_s": 0.83}, "ground_state": {"method": "r²SCAN+rVV10", "program": "dft", "energy_above_hull_meV_per_atom": 0, "magnetic_order": "ferromagnetic", "kind_of_order_is_decided_in_this_method": false}, "notes_on_the_results": {"notes": ["At Sb1 the calculation gives a contact hyperfine field of −20.5 T, counted as positive along the crystal's net spin moment.", "At Sb2 the calculation gives a contact hyperfine field of −19.7 T, counted as positive along the crystal's net spin moment.", "At Sb3 the calculation gives a contact hyperfine field of −16.4 T, counted as positive along the crystal's net spin moment.", "By Löwdin's projections, Sb1's valence shell holds 1.51 s and 4.01 p electrons, of which the p orbital along the axis of Vzz holds 1.36 electrons, and the two across it 1.33 each on average; Sb2's valence shell holds 1.54 s and 4.10 p electrons, of which the p orbital along the axis of Vzz holds 1.43 electrons, and the two across it 1.33 each on average; Sb3's valence shell holds 1.54 s and 3.72 p electrons, of which the p orbital along the axis of Vzz holds 1.02 electrons, and the two across it 1.35 each on average. These counts move charge from anions to cations, so they compare only between sites with like neighbours, and to about 0.03 electron. In our tests such counts followed large changes of a gradient, but not always those of about 10%. In a few test crystals an s electron was worth about −19 mm/s of shift, and a p electron +1.", "The remaining notes are on the crystal's structure and ground state.", "The magnetic order is undecided, since the lowest states are too close to rank with confidence.", "Spin–orbit coupling takes the ground state's density of states at the Fermi level from 0.33 to 0.81 per eV per atom. So large a change may come from a sharp peak, and is then unreliable.", "r²SCAN+rVV10 can choose the wrong magnetic order in a metal."]}, "run_times": {"this_property": ["r²SCAN+rVV10 single point with electric field gradients, 2 runs (26 atoms, spin-polarised): 4.8 min (80 k-points) and 7.4 min (144 k-points) on 16 vCPUs.", "r²SCAN+rVV10 single point (26 atoms, 144 k-points, spin-polarised): 3.8 min on 16 vCPUs (AMD EPYC).", "Together these used 4.3 vCPU-hours."]}}